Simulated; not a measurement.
{"material": "amorphous Nb₀.₇Ti₀.₃O₂.₃₅ on 4H-SiC", "family": "amorphous insulators on GaN and silicon carbide", "design": {"channel": "4H-SiC", "host": "Nb", "guest": "Ti", "share": 0.3, "nitrogen": 0}, "what": "one cell of amorphous Nb₀.₇Ti₀.₃O₂.₃₅", "formula": "Nb22Ti9O73", "method": "Quenched from the melt with the learned potential PET-MAD, which also gave the vibrations, and relaxed with its cell in r²SCAN (our DFT code). The gap with vibrations is from one snapshot, so its difference from the gap at rest is noisy. A gap is at Γ. It passes over one filled level for every 20 anions, and up to as many empty ones that are spread over fewer than ten atoms. The optical permittivity is from r²SCAN in VASP.", "check_against_measurements": {"summary": "Barriers for holes were compared with 18 photoemission values from three groups, mostly of simple oxides on GaN. A change of insulator within one group's values was 0.63 eV off, against 1.03 eV for predicting no change, but among the metal oxides alone it was hardly better than predicting no change. Barriers for electrons failed the same check (1.6 eV off, no better than no change), and oxynitrides, the interface's own dipole and the other properties are unchecked.", "properties": {"barrier for holes": {"bar": "missed, with an error in a change of 0.63 eV, where 0.5 was allowed and predicting no change gives 1.03", "least_change_taken_as_resolved": "0.65 eV"}}, "failed": {"barrier for electrons": "an error in a change of 1.63 eV, against a bar of 0.50 and 1.60 for predicting no change"}}, "known_limit": "Against 12 measured cases on GaN and SiC, ten of this method's conduction edges were within about 0.8 eV, as often high as low. MgO's was about 3 eV too low, and that of an oxide of Al and Ti 1.5 eV too high. So a change in the barrier for electrons between insulators was no better than predicting none.", "caveats": ["By our own rule, a cell is partly crystallised if its cations' strongest Bragg peak is over half a perfect crystal's. Glassy ones have 0.15 to 0.4 of it, and some lie between.", "The hybrid's gaps of these glasses can miss those of real films by about 2 eV either way. Silica's is 9.9 eV against a measured 8.9 (Afanas'ev and Stesmans, 2000), and MgO's barriers on GaN are 2.3 eV for holes and 0.1 for electrons, against a measured 1.2 and 2.8 (Supardan and colleagues, 2019)."], "quench_ps": 14.4, "partly_crystallised": false, "density_g_cm3": 3.311, "optical_permittivity_zz": 3.84, "gap_ev": {"r2scan": 3.373, "hse06": 4.429, "dielectric_dependent_pbe0": 5.286, "dielectric_dependent_pbe0_with_vibrations": 5.001}, "cations": {"Nb": {"anions_around": 5.318, "median_bond_angstrom": 1.937}, "Ti": {"anions_around": 5.111, "median_bond_angstrom": 1.889}}, "largest_force_left_ev_angstrom": 0.019, "structure_from_learned_potential": {"lattice_angstrom": [[12.201, 0.0, 0.0], [0.0, 12.201, 0.0], [0.0, 0.0, 12.201]], "sites_fractional": [["Nb", 0.9293, 0.098, 0.0911], ["Nb", 0.8334, 0.3402, 0.2204], ["O", 0.4017, 0.6075, 0.2099], ["O", 0.1924, 0.783, 0.5208], ["O", 0.2861, 0.4108, 0.3991], ["O", 0.0549, 0.1929, 0.0542], ["O", 0.3994, 0.8326, 0.4761], ["Ti", 0.2934, 0.8733, 0.6272], ["O", 0.0228, 0.9846, 0.14], ["O", 0.8228, 0.5809, 0.5041], ["Nb", 0.4441, 0.7884, 0.2113], ["O", 0.9652, 0.586, 0.258], ["O", 0.9021, 0.1882, 0.2112], ["O", 0.2902, 0.4839, 0.7952], ["Nb", 0.7342, 0.1906, 0.6895], ["Nb", 0.7001, 0.1478, 0.3959], ["O", 0.7725, 0.7897, 0.6593], ["O", 0.5724, 0.1475, 0.6455], ["O", 0.9137, 0.0947, 0.9273], ["O", 0.9351, 0.9003, 0.5178], ["O", 0.8584, 0.4194, 0.3449], ["Nb", 0.1415, 0.8968, 0.1825], ["Ti", 0.5576, 0.7989, 0.4617], ["O", 0.7292, 0.3395, 0.7049], ["Ti", 0.1515, 0.3589, 0.3841], ["O", 0.361, 0.1258, 0.516], ["O", 0.8807, 0.7608, 0.8726], ["Ti", 0.719, 0.6451, 0.589], ["O", 0.7929, 0.0187, 0.0861], ["O", 0.4078, 0.3807, 0.2043], ["O", 0.477, 0.9391, 0.1902], ["O", 0.2255, 0.8681, 0.7649], ["O", 0.4073, 0.4874, 0.0103], ["O", 0.631, 0.5035, 0.5898], ["Nb", 0.995, 0.0859, 0.7929], ["O", 0.5927, 0.9343, 0.5183], ["Nb", 0.3896, 0.3355, 0.0467], ["Ti", 0.4963, 0.5393, 0.5298], ["O", 0.7487, 0.5902, 0.7269], ["O", 0.3583, 0.9911, 0.9444], ["O", 0.3866, 0.1792, 0.1107], ["O", 0.6997, 0.4392, 0.8998], ["Ti", 0.2967, 0.7353, 0.4182], ["Nb", 0.1174, 0.6062, 0.2153], ["O", 0.3348, 0.6728, 0.9009], ["O", 0.9976, 0.6995, 0.4375], ["O", 0.5539, 0.7598, 0.3147], ["Nb", 0.1034, 0.3086, 0.1431], ["O", 0.7166, 0.7767, 0.4685], ["O", 0.9608, 0.379, 0.1353], ["O", 0.3492, 0.7231, 0.6701], ["O", 0.9584, 0.9458, 0.7513], ["O", 0.1086, 0.1463, 0.7036], ["Nb", 0.2164, 0.149, 0.5864], ["O", 0.3026, 0.2528, 0.6732], ["Nb", 0.3717, 0.3567, 0.7598], ["Ti", 0.6831, 0.3441, 0.0144], ["O", 0.7482, 0.2101, 0.5223], ["O", 0.7317, 0.4173, 0.1359], ["O", 0.1953, 0.6363, 0.3373], ["Nb", 0.7014, 0.0683, 0.9673], ["O", 0.727, 0.939, 0.881], ["O", 0.3594, 0.2889, 0.8972], ["Nb", 0.4918, 0.0593, 0.5587], ["O", 0.0828, 0.755, 0.1775], ["O", 0.3037, 0.8051, 0.2736], ["O", 0.1484, 0.2397, 0.4885], ["O", 0.5168, 0.4605, 0.3965], ["O", 0.4102, 0.961, 0.6541], ["Nb", 0.9403, 0.5508, 0.4074], ["Ti", 0.0556, 0.8308, 0.4601], ["Nb", 0.395, 0.4851, 0.311], ["O", 0.5599, 0.6835, 0.5585], ["O", 0.7603, 0.2183, 0.0255], ["O", 0.2291, 0.3454, 0.0661], ["O", 0.7144, 0.2463, 0.2819], ["O", 0.5616, 0.0538, 0.0197], ["O", 0.5299, 0.5835, 0.7889], ["O", 0.135, 0.4452, 0.2457], ["O", 0.1048, 0.8995, 0.3367], ["O", 0.2666, 0.99, 0.1518], ["O", 0.0505, 0.4575, 0.4544], ["Nb", 0.8271, 0.8594, 0.7901], ["Nb", 0.4071, 0.0355, 0.0863], ["Nb", 0.3804, 0.6137, 0.7675], ["O", 0.3852, 0.6171, 0.4354], ["O", 0.4397, 0.7481, 0.0666], ["O", 0.5222, 0.3652, 0.7572], ["O", 0.2036, 0.9913, 0.5747], ["O", 0.1227, 0.0408, 0.8922], ["O", 0.8868, 0.1721, 0.7198], ["O", 0.6878, 0.1519, 0.8319], ["Nb", 0.6512, 0.4737, 0.7587], ["Nb", 0.7797, 0.9139, 0.5264], ["O", 0.5432, 0.3085, 0.0279], ["O", 0.7619, 0.0092, 0.6413], ["Nb", 0.2212, 0.9302, 0.9038], ["O", 0.1347, 0.2454, 0.2775], ["Ti", 0.3502, 0.6186, 0.0445], ["O", 0.1769, 0.8478, 0.0196], ["O", 0.7714, 0.0095, 0.3983], ["O", 0.5547, 0.1192, 0.4154], ["O", 0.4044, 0.4908, 0.6296], ["O", 0.2099, 0.5954, 0.0885]]}, "structure_after_r2scan": {"lattice_angstrom": [[12.309, 0.111, 0.137], [0.111, 11.924, 0.274], [0.137, 0.274, 12.455]], "sites_fractional": [["Nb", 0.9453, 0.0889, 0.0832], ["Nb", 0.8362, 0.3386, 0.2134], ["O", 0.3898, 0.6456, 0.2018], ["O", 0.1945, 0.7771, 0.5274], ["O", 0.2822, 0.4107, 0.4031], ["O", 0.0717, 0.1867, 0.0731], ["O", 0.3986, 0.841, 0.4819], ["Ti", 0.307, 0.8708, 0.633], ["O", 0.0292, 0.975, 0.1501], ["O", 0.8266, 0.575, 0.5052], ["Nb", 0.4457, 0.8142, 0.2088], ["O", 0.9614, 0.5794, 0.258], ["O", 0.8875, 0.1799, 0.186], ["O", 0.2815, 0.5075, 0.7737], ["Nb", 0.7628, 0.1639, 0.6825], ["Nb", 0.704, 0.1494, 0.4007], ["O", 0.7584, 0.7809, 0.6541], ["O", 0.5937, 0.1315, 0.6522], ["O", 0.9434, 0.1188, 0.9261], ["O", 0.9325, 0.8743, 0.518], ["O", 0.8528, 0.4111, 0.3413], ["Nb", 0.1598, 0.9024, 0.1985], ["Ti", 0.555, 0.8008, 0.4592], ["O", 0.7487, 0.3251, 0.6961], ["Ti", 0.1547, 0.3481, 0.388], ["O", 0.3762, 0.1497, 0.5487], ["O", 0.849, 0.7234, 0.8629], ["Ti", 0.71, 0.6338, 0.5823], ["O", 0.8045, 0.0159, 0.0596], ["O", 0.371, 0.4253, 0.1928], ["O", 0.4611, 0.9723, 0.1929], ["O", 0.2385, 0.8819, 0.7656], ["O", 0.379, 0.5449, 0.9875], ["O", 0.6277, 0.4881, 0.5721], ["Nb", 0.0099, 0.0561, 0.8057], ["O", 0.5967, 0.9289, 0.5231], ["Nb", 0.379, 0.383, 0.0327], ["Ti", 0.4951, 0.53, 0.5117], ["O", 0.7247, 0.5765, 0.7176], ["O", 0.3378, 0.0045, 0.941], ["O", 0.3854, 0.2059, 0.0824], ["O", 0.6766, 0.423, 0.885], ["Ti", 0.297, 0.7503, 0.4199], ["Nb", 0.1133, 0.611, 0.2288], ["O", 0.3123, 0.7328, 0.9073], ["O", 0.017, 0.6786, 0.4234], ["O", 0.5521, 0.7811, 0.3119], ["Nb", 0.1163, 0.3077, 0.1524], ["O", 0.7151, 0.7701, 0.4615], ["O", 0.9723, 0.3721, 0.1447], ["O", 0.3579, 0.7205, 0.6849], ["O", 0.9459, 0.9217, 0.7708], ["O", 0.1296, 0.1153, 0.7307], ["Nb", 0.2279, 0.1484, 0.6042], ["O", 0.2896, 0.263, 0.7007], ["Nb", 0.3772, 0.3772, 0.7341], ["Ti", 0.6666, 0.3547, 0.0166], ["O", 0.7623, 0.2053, 0.5197], ["O", 0.7515, 0.4201, 0.1181], ["O", 0.221, 0.6258, 0.3324], ["Nb", 0.6927, 0.0567, 0.9622], ["O", 0.7158, 0.9196, 0.8827], ["O", 0.3829, 0.3442, 0.8906], ["Nb", 0.5032, 0.0612, 0.5707], ["O", 0.0833, 0.762, 0.1981], ["O", 0.3042, 0.8313, 0.2803], ["O", 0.1534, 0.2324, 0.5048], ["O", 0.4993, 0.4728, 0.3747], ["O", 0.4234, 0.9541, 0.6613], ["Nb", 0.9335, 0.5325, 0.4047], ["Ti", 0.0578, 0.8116, 0.4617], ["Nb", 0.3668, 0.5117, 0.3082], ["O", 0.5564, 0.6767, 0.5516], ["O", 0.7074, 0.2119, 0.0143], ["O", 0.2234, 0.3622, 0.0571], ["O", 0.7182, 0.2467, 0.2819], ["O", 0.5487, 0.0447, 0.0063], ["O", 0.5011, 0.5487, 0.7804], ["O", 0.1344, 0.4401, 0.254], ["O", 0.1138, 0.8968, 0.3501], ["O", 0.2571, 0.0173, 0.1489], ["O", 0.0423, 0.4376, 0.4543], ["Nb", 0.8103, 0.8397, 0.7887], ["Nb", 0.3973, 0.0578, 0.0733], ["Nb", 0.3719, 0.6238, 0.8022], ["O", 0.3895, 0.6324, 0.436], ["O", 0.4485, 0.7869, 0.0658], ["O", 0.5265, 0.3377, 0.7261], ["O", 0.2242, 0.9955, 0.5735], ["O", 0.1044, 0.9654, 0.9169], ["O", 0.9097, 0.1449, 0.7122], ["O", 0.7132, 0.132, 0.8231], ["Nb", 0.6495, 0.4365, 0.7372], ["Nb", 0.7803, 0.8984, 0.5244], ["O", 0.5297, 0.3677, 0.0617], ["O", 0.7718, 0.9985, 0.6376], ["Nb", 0.238, 0.8938, 0.9158], ["O", 0.1486, 0.2355, 0.2852], ["Ti", 0.3251, 0.6713, 0.0572], ["O", 0.2303, 0.8241, 0.0654], ["O", 0.7721, 0.0058, 0.4015], ["O", 0.5594, 0.1264, 0.4277], ["O", 0.3992, 0.4573, 0.5945], ["O", 0.1969, 0.6023, 0.1008]]}, "run_times": ["r²SCAN and HSE06 on the channel's crystal in our DFT code (8 atoms): 8 s on 16 vCPUs (Intel Xeon).", "melt, quench and vibrations of the glass with PET-MAD, 6 runs (104 atoms): 1,770 to 3,631 s each on 4 vCPUs (AMD EPYC).", "r²SCAN relaxation of the glass in our DFT code, 6 runs (104 atoms): 393 to 1,127 s each on 16 vCPUs (AMD EPYC, Intel Xeon).", "levels of the glass in our DFT code, once with HSE06 and twice with dielectric-dependent PBE0, 6 runs (104 atoms): 400 to 1,163 s each on 16 vCPUs (AMD EPYC, Intel Xeon).", "melt and quench of the insulator on the channel with PET-MAD, 10 runs (274 atoms): 1,018 to 2,851 s each on 16 vCPUs (AMD EPYC, Intel Xeon).", "r²SCAN relaxation of the stack in our DFT code, 10 runs (370 atoms): 325 to 964 s each on 16 vCPUs (Intel Xeon)."]}